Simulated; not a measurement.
{"reaction": "Ta(NEt)(OiPr)3 → Ta(NEt)(OH)(OiPr)2 + propene", "what": "Loss of an alkene from OiPr in (ethylimido)triisopropoxotantalum, in the gas", "ligands": {"NEt": "ethylimido", "OiPr": "isopropoxo", "OH": "hydroxo"}, "about": "Each species is calculated as one uncharged molecule in vacuum, in its lowest form found, whatever its form in a real solid, liquid or vapour. Molecules are chosen to fill series, and some have never been made.", "series": ["Loss of an alkene from OiPr in Ta(OiPr)3Z (Z doubly bound), in the gas"], "method": {"program": "The DFT code, in Gaussian basis sets, with all electrons and scalar relativity (X2C).", "structures": "Shapes, conformers and spins were searched with the learned potential OrbMol-v2. The lowest few of each spin were then relaxed in PBE0-D3(BJ), which also gave the harmonic vibrations. That used x2c-TZVPPall on C and H, and the energies' basis on other atoms.", "energies": "Single points on those structures, each with a search for lower electronic states, in x2c-TZVPPall (quadruple zeta from K on) with added diffuse functions, and with no counterpoise correction. Open shells are unrestricted, and so is a singlet where that lowers it. Each species has the spin that is lowest in ωB97M-V, which is the main method. ωB97M(2) is a double hybrid.", "CCSD(T)": "On restricted Hartree–Fock orbitals, in x2c-TZVPPall, plus MP2's change on going to x2c-QZVPPall with added diffuse functions. Hf to Hg instead have cc-pwCVTZ-PP and cc-pwCVQZ-PP, with core potentials. The valence is correlated, with any shells just under it, and the rest is frozen. It isn't extrapolated to a complete basis.", "thermal_terms": "An ideal gas at 1 bar, of rigid rotors with PBE0-D3(BJ)'s unscaled harmonic vibrations. The entropy of modes under about 100 cm⁻¹ is damped by Grimme's formula. Only one conformer counts, so entropies and free energies of floppy molecules are rough. All the methods share these terms, and the spin–orbit shift.", "charges_and_bond_orders": "Intrinsic charges and spin populations come from the DFT code's own form of intrinsic atomic orbitals, and bond orders are Wiberg–Mayer indices in similar orbitals.", "spin_orbit_coupling": "Its shift is that of self-consistent two-component PBE0, in a triple-zeta basis with spin–orbit core potentials on heavy atoms. A light degenerate radical has its first-order lowering instead, and a free F, Cl or Br atom has its hydride's shift plus that lowering (an atom's from the DFT code's built-in PBE atom)."}, "check_against_measurements": "This kind of step is unchecked, as the check had no such case. On 16 measured enthalpies of reductive elimination (of H2, CH4, SiH4 or a halogen, mostly from groups 13 and 14), ωB97M-V is off by a mean of 11 kJ/mol (3.7%), and passes the marks that were set beforehand.", "check_of_the_search": "Of 139 random reactions that were searched again, with 2.5 times the effort and other random starts, 0 of 263 species and 2 of 32 saddles came out over 4 kJ/mol lower. The largest fall in a barrier was 41 kJ/mol (13%). The reaction enthalpies moved by a mean of 0.1 kJ/mol (0.04%). That leaves out 1 whose repeat hadn't ended.", "products_less_reactants": {"enthalpy_at_298_K_kJ_per_mol": {"ωB97M-V": 73.0, "PBE0-D3(BJ)": 81.5, "r²SCAN-D4": 76.5, "ωB97M(2)": 77.5, "CCSD(T)": 72.9}, "agreement": "The 5 values agree on its sign. They span 9 kJ/mol, or 12% of ωB97M-V's.", "its_parts_kJ_per_mol": {"ωB97M-V electronic energy": 84.3, "spin–orbit shift": 0.1, "PBE0-D3(BJ) zero-point energy": -13.6, "heating to 298 K": 2.2}, "PBE0-D3(BJ)_entropy_at_298_K_J_per_mol_K": 187, "ωB97M-V_Gibbs_energy_at_1_bar_kJ_per_mol": {"298 K": 17, "500 K": -23, "700 K": -64}, "D3(BJ)_dispersion's_part_of_PBE0's_value_kJ_per_mol": 17.3}, "barrier": {"path": "One step, in the reactant's spin, in which a hydrogen moves from the alkyl group's second carbon to the ligand's donor atom, whose bond to that group breaks. No other mechanism was searched, and one may be faster.", "search": "It's the lowest found in 48 tries with the learned potential OrbMol-v2, refined in PBE0-D3(BJ). Only the potential's own saddle, which lies close by, was followed downhill to both sides.", "check_against_measurements": "This kind of step is unchecked, as the check had no such case. A check on 9 measured activation energies (of β-hydride elimination from alkyls of B, Al and Ga, and of the decay of SiH4, Si2H6 and GeH4) missed its marks, as only 5 gave a saddle in PBE0. With ωB97M-V added for such saddles, 9 of the same cases give one, and ωB97M-V is off by a mean of 10 kJ/mol (6.3%), and most on Si2H6, whose saddle lies under its products. Its changes between like molecules are 83% off, and too few are clear for a verdict.", "from_the_separate_reactants_to_the_saddle_without_tunnelling": {"enthalpy_at_298_K_kJ_per_mol": {"ωB97M-V": 255.6, "PBE0-D3(BJ)": 247.9, "r²SCAN-D4": 230.5, "ωB97M(2)": 255.4, "CCSD(T)": 259.6}, "agreement": "The 5 values agree on its sign. They span 29 kJ/mol, or 11% of ωB97M-V's.", "its_parts_kJ_per_mol": {"ωB97M-V electronic energy": 276.9, "spin–orbit shift": -0.2, "PBE0-D3(BJ) zero-point energy": -22.3, "heating to 298 K": 1.2}, "PBE0-D3(BJ)_entropy_at_298_K_J_per_mol_K": 11, "ωB97M-V_Gibbs_energy_at_1_bar_kJ_per_mol": {"298 K": 252, "500 K": 250, "700 K": 248}, "D3(BJ)_dispersion's_part_of_PBE0's_value_kJ_per_mol": 1.0}, "saddle_in_PBE0-D3(BJ)": {"imaginary_wavenumber_cm⁻¹": 1599, "breaking": [{"bond": "C–H", "length_Å": 1.282, "order": 0.47}, {"bond": "O–C", "length_Å": 2.116, "order": 0.28}], "forming": [{"bond": "O–H", "length_Å": 1.391, "order": 0.27}], "moving_hydrogen's_intrinsic_charge_e": 0.34, "centre's_intrinsic_charge_e": 1.59, "atoms_Å": "Ta 0.000 0.000 0.000; C -1.575 3.122 -1.991; C -1.939 2.460 -0.670; N -1.080 1.384 -0.334; H -2.261 3.941 -2.222; H -0.561 3.525 -1.952; H -1.619 2.397 -2.806; H -1.922 3.226 0.121; H -2.980 2.110 -0.723; C 2.249 2.860 0.330; C 2.623 1.637 -0.484; C 2.509 1.886 -1.975; O 1.823 0.540 -0.116; H 2.353 2.654 1.397; H 2.889 3.708 0.078; H 1.210 3.133 0.130; H 3.659 1.360 -0.250; H 3.171 2.695 -2.289; H 2.773 0.986 -2.532; H 1.482 2.159 -2.229; C -2.517 -1.443 -2.216; C -1.036 -1.698 -2.418; C -0.472 -0.897 -3.575; O -0.323 -1.408 -1.241; H -2.684 -0.386 -1.997; H -3.083 -1.709 -3.112; H -2.895 -2.033 -1.380; H -0.885 -2.766 -2.621; H -0.615 0.171 -3.391; H 0.597 -1.087 -3.687; H -0.971 -1.156 -4.512; C -1.264 1.675 3.124; C -1.224 0.252 3.498; C -0.190 -0.334 4.241; O -0.367 -0.561 1.742; H -1.611 1.801 2.098; H -0.292 2.152 3.246; H -1.979 2.170 3.793; H -2.115 -0.330 3.297; H 0.124 -0.655 3.041; H 0.569 0.317 4.659; H -0.390 -1.258 4.769"}}, "rates": {"method": "Transition-state theory for this one path, with no tunnelling or recrossing. It's capped where the step or its reverse would outrun the collisions of hard spheres 5 Å across. It's the forward rate alone, in the high-pressure limit, so a small molecule at a reactor's pressure can be far slower, and a surface far faster. The rates aren't checked against measurements, and an error of 10 kJ/mol changes one 8-fold at 300 °C. The methods share their entropies, whose error can be tenfold too, and isn't in the spread.", "200 °C": {"log10_of_the_rate_per_s": {"ωB97M-V": -14.7, "PBE0-D3(BJ)": -13.8, "r²SCAN-D4": -11.9, "ωB97M(2)": -14.6, "CCSD(T)": -15.1}, "spread_across_methods_in_powers_of_ten": 3.2, "in_ωB97M-V": {"set_by": "the saddle", "ΔH_kJ_per_mol": 256, "log10_of_the_prefactor_of_exp(−ΔH/RT)_per_s": 13.7}}, "300 °C": {"log10_of_the_rate_per_s": {"ωB97M-V": -9.6, "PBE0-D3(BJ)": -8.9, "r²SCAN-D4": -7.4, "ωB97M(2)": -9.6, "CCSD(T)": -10.0}, "spread_across_methods_in_powers_of_ten": 2.7, "in_ωB97M-V": {"set_by": "the saddle", "ΔH_kJ_per_mol": 257, "log10_of_the_prefactor_of_exp(−ΔH/RT)_per_s": 13.8}}, "400 °C": {"log10_of_the_rate_per_s": {"ωB97M-V": -6.1, "PBE0-D3(BJ)": -5.5, "r²SCAN-D4": -4.2, "ωB97M(2)": -6.1, "CCSD(T)": -6.4}, "spread_across_methods_in_powers_of_ten": 2.3, "in_ωB97M-V": {"set_by": "the saddle", "ΔH_kJ_per_mol": 257, "log10_of_the_prefactor_of_exp(−ΔH/RT)_per_s": 13.8}}}, "species": [{"species": "Ta(NEt)(OiPr)3", "name": "(ethylimido)triisopropoxotantalum", "formula": "C11H26NO3Ta", "spin": "singlet", "starts_relaxed": {"by the learned potential": 68, "by DFT, until clearly higher": 2}, "in_PBE0-D3(BJ)": {"bonds_to_the_centre": [{"ligand": "NEt", "count": 1, "distances_Å": {"Ta–N": 1.77}, "bond_order": 1.95, "relaxed_force_constant_N_per_m": 754, "ligand's_intrinsic_charge_e": -0.51}, {"ligand": "OiPr", "count": 3, "distances_Å": {"Ta–O": 1.896}, "bond_order": 0.93, "relaxed_force_constant_N_per_m": 391, "ligand's_intrinsic_charge_e": -0.36}], "angles_degrees": {"N–Ta–O": [108, 109, 111], "O–Ta–O": [109, 110]}, "centre's_charge_e": {"intrinsic": 1.6, "Bader": 2.75}, "dipole_moment_D": 1.25, "highest_filled_level_eV": -6.76, "orbital_gap_eV": 6.53, "zero_point_energy_kJ_per_mol": 959.9, "entropy_at_298_K_J_per_mol_K": 666, "strongest_harmonic_infrared_bands_[cm⁻¹,km/mol]": [[549, 211], [1023, 389], [1170, 767], [1383, 148], [3132, 217]], "atoms_Å": "Ta 0.000 0.000 0.000; C -1.245 3.619 -1.321; C -1.859 2.557 -0.422; N -1.013 1.433 -0.236; H -1.926 4.463 -1.446; H -0.311 3.991 -0.896; H -1.026 3.205 -2.308; H -2.101 3.005 0.551; H -2.817 2.234 -0.852; C 2.647 2.533 0.349; C 2.707 1.434 -0.692; C 2.391 1.939 -2.085; O 1.823 0.391 -0.345; H 2.878 2.135 1.338; H 3.361 3.326 0.119; H 1.643 2.965 0.376; H 3.713 0.997 -0.692; H 3.103 2.709 -2.390; H 2.435 1.123 -2.807; H 1.387 2.368 -2.107; C -2.972 -1.536 -1.429; C -1.620 -1.612 -2.110; C -1.508 -0.644 -3.271; O -0.593 -1.368 -1.172; H -3.141 -0.524 -1.051; H -3.774 -1.783 -2.128; H -3.018 -2.231 -0.590; H -1.463 -2.632 -2.478; H -1.652 0.379 -2.915; H -0.523 -0.715 -3.734; H -2.264 -0.860 -4.029; C -2.388 -0.349 2.735; C -0.895 -0.232 2.967; C -0.492 1.158 3.418; O -0.192 -0.583 1.794; H -2.646 -1.354 2.399; H -2.701 0.365 1.969; H -2.941 -0.138 3.653; H -0.595 -0.957 3.733; H -0.775 1.890 2.657; H -0.987 1.421 4.355; H 0.587 1.214 3.568"}}, {"species": "Ta(NEt)(OH)(OiPr)2", "name": "(ethylimido)(hydroxo)diisopropoxotantalum", "formula": "C8H20NO3Ta", "spin": "singlet", "starts_relaxed": {"by the learned potential": 48, "by DFT, until clearly higher": 2}, "in_PBE0-D3(BJ)": {"bonds_to_the_centre": [{"ligand": "NEt", "count": 1, "distances_Å": {"Ta–N": 1.768}, "bond_order": 1.98, "relaxed_force_constant_N_per_m": 764, "ligand's_intrinsic_charge_e": -0.5}, {"ligand": "OH", "count": 1, "distances_Å": {"Ta–O": 1.917}, "bond_order": 0.92, "relaxed_force_constant_N_per_m": 370, "ligand's_intrinsic_charge_e": -0.4}, {"ligand": "OiPr", "count": 2, "distances_Å": {"Ta–O": 1.891}, "bond_order": 0.94, "relaxed_force_constant_N_per_m": 400, "ligand's_intrinsic_charge_e": -0.36}], "angles_degrees": {"N–Ta–O": [109, 110], "O–Ta–O": [109, 110]}, "centre's_charge_e": {"intrinsic": 1.62, "Bader": 2.76}, "dipole_moment_D": 1.74, "highest_filled_level_eV": -6.83, "orbital_gap_eV": 6.53, "zero_point_energy_kJ_per_mol": 737.0, "entropy_at_298_K_J_per_mol_K": 588, "strongest_harmonic_infrared_bands_[cm⁻¹,km/mol]": [[580, 187], [1024, 194], [1169, 390], [1383, 169], [3962, 146]], "atoms_Å": "Ta 0.000 0.000 0.000; C 2.797 -0.599 -2.829; C 2.876 -0.246 -1.352; N 1.599 -0.112 -0.746; H 2.257 -1.537 -2.972; H 2.273 0.180 -3.385; H 3.796 -0.710 -3.256; H 3.444 0.685 -1.233; H 3.453 -1.021 -0.829; O 0.094 1.135 1.542; H 0.863 1.576 1.895; C -0.478 2.248 -2.891; C -1.428 1.114 -2.566; C -1.256 -0.071 -3.495; O -1.256 0.702 -1.227; H 0.556 1.908 -2.792; H -0.633 2.601 -3.912; H -0.633 3.084 -2.208; H -2.459 1.479 -2.643; H -1.946 -0.872 -3.226; H -0.235 -0.454 -3.427; H -1.448 0.218 -4.531; C 1.183 -3.263 1.139; C -0.157 -3.082 0.454; C -0.130 -3.543 -0.989; O -0.560 -1.731 0.520; H 1.949 -2.685 0.614; H 1.135 -2.917 2.172; H 1.479 -4.314 1.139; H -0.917 -3.655 0.998; H -1.101 -3.385 -1.461; H 0.118 -4.604 -1.054; H 0.622 -2.977 -1.545"}}, {"species": "propene", "name": "propene", "formula": "C3H6", "smiles": "C=CC", "spin": "singlet"}], "run_times": ["search over shapes, conformers and spins, with the learned potential OrbMol-v2, 3 runs (9 to 42 atoms): 18 to 826 s each on 4 vCPUs (AMD EPYC).", "PBE0-D3(BJ) relaxations and vibrations, in the DFT code, 2 runs (33 to 42 atoms): 1,112 to 1,387 s each on 16 vCPUs (AMD EPYC, Intel Xeon).", "single points in four functionals, with PBE0's charges and bond orders, in the DFT code, 3 runs (33 to 42 atoms): 369 to 465 s each on 16 vCPUs (AMD EPYC).", "PBE0-D3(BJ) relaxations and vibrations, in the DFT code (9 atoms): 12 s on 4 vCPUs (AMD EPYC).", "single points in four functionals, with PBE0's charges and bond orders, in the DFT code (9 atoms): 27 s on 4 vCPUs (AMD EPYC).", "PBE0 single points without and with spin–orbit coupling, in the DFT code, 3 runs (33 to 42 atoms): 38 to 51 s each on 16 vCPUs (AMD EPYC).", "CCSD(T) in a triple-zeta basis, and MP2 in a quadruple-zeta one, in the DFT code, 2 runs (42 atoms): 209 to 224 s each on one H200.", "CCSD(T) in a triple-zeta basis, and MP2 in a quadruple-zeta one, in the DFT code (33 atoms): 92 s on one H100.", "PBE0 single points without and with spin–orbit coupling, in the DFT code (9 atoms): 4 s on 4 vCPUs (AMD EPYC).", "CCSD(T) in a triple-zeta basis, and MP2 in a quadruple-zeta one, in the DFT code (9 atoms): 7 s on 8 vCPUs (AMD EPYC).", "search for the saddle point, with the learned potential OrbMol-v2 (42 atoms): 2,423 s on 4 vCPUs (AMD EPYC).", "PBE0-D3(BJ) saddle search and vibrations, in the DFT code (42 atoms): 918 s on 16 vCPUs (AMD EPYC)."]}